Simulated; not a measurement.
{"formula": "PrAs", "space_group": "Fm-3m", "property": "relaxed structure and ground state", "method": {"name": "LDA", "program": "our DFT code", "in_general": "The crystal is relaxed with density functional theory in our DFT code, a plane-wave PAW code, using LDA, the local density approximation, with spin. DFT starts from a learned potential's guess (PET-MAD or PET-OMat) where that lies near the starting structure, and from the starting structure too where the guess goes far. A few collinear magnetic orders are tried wherever a moment survives, and the relaxation keeps the starting symmetry unless such an order lowers it. All this is at 0 K, for perfectly ordered crystals, without zero-point energy, spin–orbit coupling, a Hubbard U or long-range dispersion forces.", "caveats": ["Holding 4f in the core can leave false steps in formation energy against La and Lu, which keep it in the valence. We haven't measured them in LDA. A frozen 4f shell overstates the lanthanides' contraction. In our r²SCAN tests against measured cells, insulators' volumes were typically 2% too large with Pr or Nd and 1 to 2% too small with Dy to Tm, against 0.5% too large with Y, La or Lu.", "Its PAW files were made for PBE, and in tests two programs' LDA formation energies typically differed by 0.01 eV per atom, and by 0.02 in oxides.", "Our PAW files hold the 4f electrons of Pr in the core, as those of a trivalent ion, so its 4f moments and levels are left out unless a method treats that shell by name."]}, "notes": ["Pr is calculated as trivalent, with its 4f electrons held in the core, so their moment and levels are left out. Its PAW file is pslibrary's, regenerated by Quantum ESPRESSO 7.5's atomic code with an added f projector that was set by agreement with VASP.", "Holding 4f in the core can leave false steps in formation energy against La and Lu, which keep it in the valence. We haven't measured them in LDA. A frozen 4f shell overstates the lanthanides' contraction. In our r²SCAN tests against measured cells, insulators' volumes were typically 2% too large with Pr or Nd and 1 to 2% too small with Dy to Tm, against 0.5% too large with Y, La or Lu."], "values": {"volume_Å3_per_atom": 26.41, "density_g_per_cm3": 6.78, "formation_energy_eV_per_atom": -1.508, "band_gap_eV": 0.0, "magnetic_order_without_4f_moments": "none"}, "structure": {"cell": {"a": 5.956}, "sites": [["Pr", "4a", 0, 0, 0], ["As", "4b", 0.5, 0.5, 0.5]], "relaxed_in": "LDA", "starting_structure": "a measured one from the Crystallography Open Database", "before_relaxation": {"space_group": "Fm-3m", "cell": {"a": 5.997}, "sites": [["Pr", "4a", 0, 0, 0], ["As", "4b", 0.5, 0.5, 0.5]]}}, "measured": ["Measured at an unlisted temperature: a = 5.997 Å (Wyckoff, Crystal Structures, volume 1, 1963; COD 9008698). The relaxed volume is 2.0% smaller."], "notes_on_the_results": {"notes": ["Relaxed PrAs: space group Fm-3m, 2 atoms in the primitive cell, 26.41 Å³ per atom, 6.78 g/cm³", "Neighbours: Pr has 6 As at 2.98 Å [PrAs₆ octahedron]. As has 6 Pr at 2.98 Å.", "Formation energy: −1.508 eV per atom, from double hcp Pr (space group P6_3/mmc) and grey As (space group R-3m).", "Magnetism: no moments. No lower state came from starting with parallel spins. Pr's 4f moment is left out, since its 4f electrons are held in the core.", "Band gap (LDA): none, so it is a metal. Its electrons could fill whole bands, but these overlap the next by at least 0.82 eV. The density of states at the Fermi level, averaged over about 0.1 eV, is 0.13 per eV per atom."]}, "run_times": {"this_calculation": ["Our DFT code, LDA single point, 4 runs (2 atoms): from 1 s (6×6×6 k-mesh, spin-polarised) to 4 s (1,024 k-points, spin-polarised, light settings) on 4 vCPUs (AMD EPYC), summing to 9 s.", "Our DFT code, LDA relaxation, 2 runs (2 atoms, 4 steps): 4 s (12×12×12 k-mesh) and 10 s (16×16×16 k-mesh) on 4 vCPUs (AMD EPYC).", "Our DFT code, LDA single point with band energies (2 atoms, 1,024 k-points, bands at 145 k-points): 2 s on 4 vCPUs (AMD EPYC).", "Together these used 1.7 vCPU-minutes."]}}